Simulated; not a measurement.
{"formula": "Cs2PoS2", "space_group": "Cmc2_1", "property": "Bader charges", "method": {"name": "r²SCAN+rVV10, with Bader's analysis of the density", "program": "our DFT code", "known_error": "In our tests on over 100 crystals, our DFT code's and VASP's mean charges of an element differed by 0.01 e in the median, and by about 0.3 e at most, in perchlorates, where our DFT code's match a calculation with all the electrons."}, "notes": ["A Bader charge is not an oxidation state: in a salt it's usually smaller, and in an alloy it also counts how the atoms share the space.", "Our own script averages the atoms' charges, and gives any maximum of the density on a bond between two like atoms of a non-metal or metalloid to those atoms.", "The values leave out spin–orbit coupling.", "The remaining notes are on the crystal's structure and ground state.", "Nearly all the compounds of Po from which the hull is built are copies of like elements' compounds, so a missing competing phase is likelier than usual.", "Without spin–orbit coupling, the gap in r²SCAN+rVV10 of a compound of Pb, Bi or Po can be far wider than the real one, as it is in PbTe and Bi₂Te₃.", "With spin–orbit coupling a gap in r²SCAN+rVV10 is usually too narrow, so it needn't be nearer the real one than the gap without."], "values": {"mean_charges_e": {"Cs": 0.77, "Po": 0.49, "S": -1.02}, "mean_basin_volumes_Å3": {"Cs": 37.2, "Po": 35.9, "S": 33.0}}, "structure": {"cell": {"a": 7.678, "b": 11.51, "c": 7.977}, "sites": [["Cs", "4a", 0, 0.0711, 0], ["Cs", "4a", 0, 0.4039, 0.1844], ["Po", "4a", 0, 0.2717, 0.6331], ["S", "8b", 0.2469, 0.3301, 0.8316]], "relaxed_in": "r²SCAN+rVV10", "starting_structure": "a guess, made by putting other elements into another crystal's structure, with its cell estimated from like compounds, by learned potentials and a fit to DFT's volumes"}, "ground_state": {"method": "r²SCAN+rVV10", "program": "our DFT code", "energy_above_hull_meV_per_atom": 0, "magnetic_order": "none"}, "run_times": {"this_property": ["Our DFT code, r²SCAN+rVV10 single point with Bader charges (10 atoms, 128 k-points): 78 s on 4 vCPUs (Intel Xeon)."]}}